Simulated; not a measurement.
{"formula": "Bi4Te3", "space_group": "R-3m", "property": "Raman spectrum", "method": {"name": "harmonic modes at Γ, from force constants by displacements in r²SCAN+rVV10", "program": "The DFT code, with our own scripts for the modes and their symmetries", "known_error": "In our tests on 8 metals, half of 23 measured Raman lines were met within 2.1%, but three were 13 to 15% off."}, "notes": ["The lines' areas aren't calculated.", "The k-points can move a metal's low modes far: in our tests a denser mesh raised one by half in one metal, and made a large imaginary one real in another.", "The vibrations are calculated without spin–orbit coupling, which can shift them with such heavy atoms."], "caution": "Some of these results are doubtful; see the notes after them.", "structure": {"cell": {"a": 4.449, "c": 42.437}, "sites": [["Bi", "6c", 0, 0, 0.1472], ["Bi", "6c", 0, 0, 0.2863], ["Te", "3a", 0, 0, 0], ["Te", "6c", 0, 0, 0.4205]], "relaxed_in": "r²SCAN+rVV10", "starting_structure": "a measured one from the Crystallography Open Database"}, "values": {"lines_allowed_by_symmetry": 6, "strongest_line_cm-1": null, "strongest_line_percent_of_area": null, "strongest_line_efficiency_1e-9_per_cm_per_sr": null, "total_efficiency_1e-9_per_cm_per_sr": null, "lines": [{"frequency_cm-1": 39, "symmetry": "Eg", "kinetic_energy_and_motion": "Bi 70%, Te 30%"}, {"frequency_cm-1": 59, "symmetry": "A1g", "kinetic_energy_and_motion": "Bi 54%, Te 46%"}, {"frequency_cm-1": 99, "symmetry": "Eg", "kinetic_energy_and_motion": "Te 65%, Bi 35%; stretches Bi–Te"}, {"frequency_cm-1": 111, "symmetry": "Eg", "kinetic_energy_and_motion": "Bi 95%; stretches Bi–Bi"}, {"frequency_cm-1": 126, "symmetry": "A1g", "kinetic_energy_and_motion": "Bi 95%"}, {"frequency_cm-1": 138, "symmetry": "A1g", "kinetic_energy_and_motion": "Bi 51%, Te 49%; stretches Bi–Te"}], "optical_modes_by_where_symmetry_allows_them": {"Raman": "3A1g + 3Eg", "infrared": "3A2u + 3Eu"}}, "ground_state": {"method": "r²SCAN+rVV10", "program": "dft", "energy_above_hull_meV_per_atom": 0, "magnetic_order": "none"}, "notes_on_the_results": {"notes": ["In r²SCAN+rVV10 the crystal has no gap, so any laser would be in resonance.", "A separate calculation of its harmonic spectrum, by frozen waves, found no imaginary mode at its own wavevectors.", "The remaining notes are on the crystal's structure and ground state.", "The ground state's bands, in r²SCAN+rVV10, touch or overlap only slightly, and that functional can close a real gap."]}, "run_times": {"this_property": ["r²SCAN+rVV10 finite-difference Γ-point phonons with their ground state (7 atoms, 432 k-points): 3.8 min on 16 vCPUs (AMD EPYC)."]}}